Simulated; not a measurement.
{"formula": "Sr2Ir", "space_group": "C2/m", "property": "Mössbauer parameters", "of": {"nucleus": "193Ir"}, "method": {"name": "r²SCAN", "program": "dft", "known_error": "These runs use's own PAW data, which differ from the ground state's."}, "notes": ["Spin–orbit coupling is left out, which can move the gradients at and beside Ir. In our tests it moved some heavy elements' by next to nothing, and Bi's in Bi₂Se₃ by over half.", "Where the asymmetry is near 1, the signs and Vzz's axis say little."], "structure": {"cell": {"a": 11.898, "b": 4.542, "c": 8.512, "beta": 123.93}, "sites": [["Sr", "4i", 0.0846, 0, 0.3741], ["Sr", "4i", 0.3071, 0, 0.9028], ["Ir", "4i", 0.3821, 0, 0.3473]], "relaxed_in": "r²SCAN", "starting_structure": "a calculated one from the Alexandria database"}, "values": {"sites": {"Ir": {"isomer_shift_mm_per_s": 1.85, "quadrupole_splitting_mm_per_s": 0.83, "Vzz_1e21_V_per_m2": 4.73, "asymmetry": 0.95, "Vzz_axis": "along b"}}}, "ground_state": {"method": "r²SCAN", "program": "dft", "energy_above_hull_meV_per_atom": 106, "magnetic_order": "none"}, "notes_on_the_results": {"notes": ["The parameters are for atoms at rest. Velocities are for the γ ray of 73 keV. The splitting has the sign of eQVzz, for the ground level's tabulated quadrupole moment Q of +751 mb (Stone, IAEA, INDC(NDS)-0833, 2021).", "By Löwdin's projections in the DFT code, Ir's d orbitals hold 8.25 electrons, and dxy + dx²−y² − (dxz + dyz)/2 − dz² is −0.16, with z along the axis of Vzz. These counts move charge from anions to cations, so they compare only between sites with like neighbours, and to about 0.03 electron. A positive imbalance makes Vzz more positive, but uneven p orbitals, which aren't counted, often outweigh it.", "The isomer shift is against Ir metal, from the density at the nucleus by a straight line that is fitted to the measured shifts of 7 sites. So few sites make the known error itself unsure, and five of them are complex ions, which we calculated in salts of our own choice."]}, "run_times": {"this_property": ["r²SCAN single point with electric field gradients (6 atoms, 2,160 k-points): 2.4 min on 4 vCPUs (Intel Xeon).", "r²SCAN single point with electric field gradients on a coarser k-mesh as a check (6 atoms, 1,080 k-points): 2.0 min on 4 vCPUs (Intel Xeon).", "r²SCAN single point (6 atoms, 450 k-points): 46 s on 4 vCPUs (Intel Xeon).", "Together these used 21 vCPU-minutes."]}}